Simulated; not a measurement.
{"formula": "LiBeH3", "space_group": "P-1", "property": "refractive index and optical absorption", "method": {"name": "r²SCAN by independent particles, moved to HSE06's gap, without excitons, local fields, phonons or spin–orbit coupling", "program": "dft", "known_error": "In our tests on 54 crystals with direct gaps over 1.2 eV, it missed the refractive index measured below the gap by 3% on average, while Abbe numbers were about a quarter too high, and absorption near the edge was often only half the measured."}, "notes": ["The onsets share the error of HSE06's gap. In our tests on 19 crystals other than halides to which it gave over 6 eV, HSE06 missed the measured gap, mostly an edge of absorption, by 0.65 eV on average, and was usually too narrow.", "Coordinates of k are in the reciprocal axes of the conventional cell.", "The remaining notes are on the crystal's structure and ground state.", "The gap in r²SCAN is typically 20 to 30% too narrow, by our tests."], "structure": {"cell": {"a": 6.037, "b": 6.163, "c": 6.802, "alpha": 103.87, "beta": 97.1, "gamma": 90.35}, "sites": [["Li", "2i", 0.0116, 0.2516, 0.0056], ["Li", "2i", 0.2418, 0.9318, 0.6874], ["Li", "2i", 0.2538, 0.4254, 0.7023], ["Be", "2i", 0.2253, 0.1166, 0.317], ["Be", "2i", 0.2285, 0.548, 0.3249], ["Be", "2i", 0.4361, 0.7814, 0.125], ["H", "2i", 0.0262, 0.0363, 0.186], ["H", "2i", 0.0284, 0.5639, 0.1964], ["H", "2i", 0.2043, 0.1345, 0.5213], ["H", "2i", 0.2237, 0.6337, 0.5355], ["H", "2i", 0.2928, 0.7292, 0.9373], ["H", "2i", 0.2894, 0.3202, 0.2708], ["H", "2i", 0.33, 0.2231, 0.8889], ["H", "2i", 0.4223, 0.6343, 0.2608], ["H", "2i", 0.4227, 0.0018, 0.2569]], "relaxed_in": "r²SCAN", "starting_structure": "a calculated one from the Alexandria database"}, "values": {"refractive_index_at_long_wavelengths": 1.74, "electronic_permittivity": 3.02, "refractive_index_at_589_nm": 1.77, "refractive_index_at_589_nm_by_polarisation": {"nearly perpendicular to the ab plane": 1.75, "at 13° from a": 1.78, "at 10° from b": 1.78}, "birefringence_at_long_wavelengths": 0.031, "birefringence_at_589_nm": 0.035, "abbe_number": 32, "onset_of_direct_absorption_at_1_per_μm_eV": 6.22, "onset_above_band_gap_eV": 0.2, "onset_of_direct_absorption_at_10_per_μm_eV": 6.38, "direct_absorption_at_589_nm_per_μm": 0, "efficiency_of_an_ideal_solar_cell_0.5_μm_thick_by_direct_absorption_percent": 0.0}, "ground_state": {"method": "r²SCAN", "program": "dft", "energy_above_hull_meV_per_atom": 1, "magnetic_order": "none"}, "notes_on_the_results": {"notes": ["Every transition is moved up by 0.61 eV, which makes the least direct gap 6.08 eV, as in HSE06. The band gap in HSE06 is 6.02 eV, and without phonons nothing is absorbed between the two.", "The transition across r²SCAN's least direct gap, at the zone-boundary point k = (0.5, 0, 0), is forbidden or nearly so: its Kane energy 2|p|²/m is under 0.01 eV. The first transition at that point whose mean Kane energy is 1 eV or more lies 0.38 eV higher.", "Some polarisation reaches 1 per μm at 6.17 eV, and at 6.38 eV all of them do, a spread of 0.20 eV. The first polarisation lies nearly perpendicular to the bc plane and the last nearly perpendicular to the ac plane, 86° apart.", "Up to 13 eV, the mean ε₂, smoothed by 0.1 eV, has a peak of 6.7 at 8.3 eV."]}, "run_times": {"this_property": ["HSE06 single point with band energies (30 atoms, 3×3×3 k-mesh, bands at 12 k-points): 11 s on 16 vCPUs (AMD EPYC).", "r²SCAN single point with independent-particle optics (30 atoms, 75 k-points, 90 bands, k·p interpolation between the k-points): 11 s on 16 vCPUs (AMD EPYC).", "r²SCAN single point with independent-particle optics (30 atoms, 75 k-points, 1 k-point for the optics, 46 empty bands): 7 s on 16 vCPUs (AMD EPYC).", "Together these used 7.7 vCPU-minutes."]}}